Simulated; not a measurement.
{"formula": "BiHgInS4", "space_group": "Imma", "property": "spin–orbit splittings at the band edges", "method": {"name": "r²SCAN with spin–orbit coupling", "program": "dft", "known_error": "In our tests on 11 semiconductors with no atom heavier than tellurium, r²SCAN's split-off energies were typically 5% under the measured ones (in Carrier and Wei, arXiv:cond-mat/0403409), while its gaps are usually too narrow, and its spin splittings have had only one test against measurement (Sakano et al., arXiv:1205.3005)."}, "notes": ["The bands, and so the gap, were made self-consistent with spin–orbit coupling, with no atom moved.", "The crystal has an inversion, which with time reversal keeps every level twofold, so no band's spins are split.", "Coordinates of k are in the reciprocal axes of the conventional cell.", "The remaining notes are on the crystal's structure and ground state.", "Without spin–orbit coupling, the gap in r²SCAN+rVV10 of a compound of Pb, Bi or Po can be far wider than the real one, as it is in PbTe and Bi₂Te₃."], "caution": "Some of these results are doubtful; see the notes after them.", "structure": {"cell": {"a": 7.873, "b": 7.889, "c": 11.245}, "sites": [["Bi", "4c", 0.25, 0.25, 0.25], ["Hg", "4e", 0, 0.25, 0.6228], ["In", "4a", 0, 0, 0], ["S", "8h", 0, 0.0018, 0.2328], ["S", "8i", 0.2263, 0.25, 0.0014]], "relaxed_in": "r²SCAN+rVV10", "starting_structure": "a calculated one from the Alexandria database"}, "values": {"r²SCAN_gap_without_the_coupling_eV": 0.6, "r²SCAN_gap_with_the_coupling_eV": 0.56, "valence_top_at": "near k = (0.22, 0.67, 0)", "conduction_bottom_at": "near k = (0, 0, 0.08)", "valence_spin_splitting_meV": 0, "valence_spin_splitting_coefficient_α_eV_Å": 0, "conduction_spin_splitting_meV": 0, "conduction_spin_splitting_coefficient_α_eV_Å": 0}, "ground_state": {"method": "r²SCAN+rVV10", "program": "dft", "energy_above_hull_meV_per_atom": 52, "magnetic_order": "none"}, "notes_on_the_results": {"notes": ["In so narrow a gap the coupling may have inverted the bands, which this calculation doesn't check.", "Without the coupling, neither edge is a threefold level that lies clear of the other bands, so no split-off energy is given."]}, "run_times": {"this_property": ["r²SCAN single point, 2 runs (14 atoms): 15 s (3×3×3 k-mesh) and 30 s (5×5×5 k-mesh) on 4 vCPUs (Intel Xeon).", "r²SCAN single point with band energies (14 atoms, 72 k-points, bands at 93 k-points): 16 s on 16 vCPUs (Intel Xeon).", "r²SCAN single point with band energies, 3 runs (14 atoms, 72 k-points): from 26 s (bands at 8 k-points) to 36 s (bands at 23 k-points) on 4 vCPUs (Intel Xeon), summing to 90 s.", "r²SCAN+SOC single point with band energies (14 atoms, 48 k-points, with a search for the band edges over many further k-points): 20 s on 16 vCPUs (Intel Xeon).", "Together these used 19 vCPU-minutes."]}}